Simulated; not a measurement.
{"material": "amorphous Nd₀.₈Hf₀.₂O₁.₁₆N₀.₂₉ on Ge", "family": "amorphous insulators on silicon, germanium and other cubic channels", "design": {"channel": "Ge", "host": "Nd", "guest": "Hf", "share": 0.2, "nitrogen": 0.2}, "what": "one periodic stack of amorphous Nd₀.₈Hf₀.₂O₁.₁₆N₀.₂₉ and Ge(001), with two interfaces", "formula": "Hf10Nd39Ge88N17O69", "method": "A stack is periodic, with two abrupt interfaces on Ge(001), and has no native oxide, interlayer, hydrogen or fixed charge. The insulator has just enough extra anions to take the electrons of the faces' cut bonds. The insulator was melted and quenched between the faces by the learned potential PET-MAD, with every mass set to 25 u, under restraints that keep the channel whole, its back bonds free of anions, the anions apart and the film unpolarised. Then r²SCAN relaxed it for up to about eight steps at one k-point, with the channel's inner planes held, and lined up the two sides by the potentials at their atoms. The insulator's edges are medians over 6 cells of the glass alone, which PET-MAD quenched and r²SCAN relaxed. They are from PBE0 with 1/ε∞ of exact exchange, in one snapshot of PET-MAD's zero-point and 300 K vibrations. The channel's edges are HSE06's at r²SCAN's lattice, with the valence edge raised as spin–orbit coupling raises r²SCAN's. The code is our DFT code, but for the channel's lattice and spin–orbit shift and the glass's ε∞, which are VASP's.", "check_against_measurements": {"summary": "This method failed its check, against internal photoemission from one group on 12 channels and photoemission from seven groups on silicon. Between channels, a change in the insulator's conduction edge over the channel's valence edge was 0.68 eV off (root mean square), where 0.5 was allowed and predicting no change gives 0.70. A change of insulator was 0.69 eV off for electrons, against 0.64, and 0.87 for holes, against 0.92. Without silica, both were about twice as far off as predicting no change. Against internal photoemission, the conduction edges of insulators other than silica lay 0.5 eV too low on silicon, on average, and 0.5 eV too high on germanium. Barriers for holes were 0.7 eV too high on average, and Al₂O₃'s and HfO₂'s on silicon 0.9 to 2.3 eV too high. Nine of the alloy channels weren't compared, SiGe among them. The channel's gap, which the barrier for electrons subtracts, is unchecked, as are the density, the permittivity and the bonds.", "properties": {}}, "known_limit": "Where our DFT code holds a lanthanide's 4f shell in the core, it uses pslibrary's PAW files with an added f projector. That projector was set by agreement with VASP, so a repeat in VASP isn't wholly independent.", "caveats": ["The potential feels no long-range field, and it sets where the ions near the interface end up, and so the interface's dipole. Melting eight pairs again in r²SCAN moved their mean barriers by up to 0.7 eV, and the standard errors leave that out.", "A stack has a gap if r²SCAN gives it over 0.3 eV at its one k-point. The others are averaged in, and the mean is unsound if they are the majority.", "The learned potential treated Nd as La. DFT has Nd with its 4f shell in the core, so the edges leave out any 4f levels.", "By our own rule, a cell is partly crystallised if its cations' strongest Bragg peak is over half a perfect crystal's. Glassy ones have 0.15 to 0.4 of it, and some lie between.", "The hybrid's gaps of these glasses can miss those of real films by about 2 eV either way. Silica's is 9.9 eV against a measured 8.9 (Afanas'ev and Stesmans, 2000)."], "this_stack": {"electron_barrier_ev": null, "hole_barrier_ev": null, "r2scan_gap_at_one_k_point_ev": 0.081}, "mean_of_all_stacks": {"electron_barrier_ev": null, "hole_barrier_ev": null, "percent_with_a_gap": 30.0}, "partly_crystallised": false, "strongest_bragg_peak_of_the_cations": 0.325, "mean_atom_of_the_channel_faces": {"bonds_to_insulator_anions": 1.688, "bonds_to_insulator_cations": 0.0, "bonds_along_the_face": 0.25, "share_with_under_four_bonds": 0.062}, "largest_force_left_ev_angstrom": 1.65, "quench_ps": 13.8, "structure_from_learned_potential": {"lattice_angstrom": [[11.361, 0.0, 0.0], [0.0, 11.361, 0.0], [0.0, 0.0, 34.652]], "sites_fractional": [["Ge", 0.0309, 0.0043, 0.4099], ["Ge", 0.2305, 0.2396, 0.4064], ["Ge", 0.0317, 0.5377, 0.4061], ["Ge", 0.2077, 0.6905, 0.4111], ["Ge", 0.4992, 0.0247, 0.4139], ["Ge", 0.7374, 0.2273, 0.4067], ["Ge", 0.5334, 0.5232, 0.4174], ["Ge", 0.722, 0.7456, 0.4134], ["Ge", 0.1252, 0.3851, 0.3665], ["Ge", 0.3769, 0.1309, 0.3676], ["Ge", 0.1376, 0.8615, 0.3698], ["Ge", 0.3786, 0.6165, 0.3732], ["Ge", 0.63, 0.3835, 0.3709], ["Ge", 0.8745, 0.1075, 0.3686], ["Ge", 0.6105, 0.8787, 0.3714], ["Ge", 0.8735, 0.6411, 0.3711], ["Ge", 0.9963, 0.2483, 0.3291], ["Ge", 0.2528, 0.9992, 0.3284], ["Ge", 0.0001, 0.7545, 0.328], ["Ge", 0.257, 0.5016, 0.3275], ["Ge", 0.5039, 0.2575, 0.3286], ["Ge", 0.7431, 0.9921, 0.3283], ["Ge", 0.4935, 0.7488, 0.3299], ["Ge", 0.7563, 0.5053, 0.3294], ["Ge", 0.125, 0.125, 0.2869], ["Ge", 0.375, 0.375, 0.2869], ["Ge", 0.125, 0.625, 0.2869], ["Ge", 0.375, 0.875, 0.2869], ["Ge", 0.625, 0.125, 0.2869], ["Ge", 0.875, 0.375, 0.2869], ["Ge", 0.625, 0.625, 0.2869], ["Ge", 0.875, 0.875, 0.2869], ["Ge", 0.0, 0.0, 0.2459], ["Ge", 0.25, 0.25, 0.2459], ["Ge", 0.0, 0.5, 0.2459], ["Ge", 0.25, 0.75, 0.2459], ["Ge", 0.5, 0.0, 0.2459], ["Ge", 0.75, 0.25, 0.2459], ["Ge", 0.5, 0.5, 0.2459], ["Ge", 0.75, 0.75, 0.2459], ["Ge", 0.125, 0.375, 0.2049], ["Ge", 0.375, 0.125, 0.2049], ["Ge", 0.125, 0.875, 0.2049], ["Ge", 0.375, 0.625, 0.2049], ["Ge", 0.625, 0.375, 0.2049], ["Ge", 0.875, 0.125, 0.2049], ["Ge", 0.625, 0.875, 0.2049], ["Ge", 0.875, 0.625, 0.2049], ["Ge", 0.0, 0.25, 0.1639], ["Ge", 0.25, 0.0, 0.1639], ["Ge", 0.0, 0.75, 0.1639], ["Ge", 0.25, 0.5, 0.1639], ["Ge", 0.5, 0.25, 0.1639], ["Ge", 0.75, 0.0, 0.1639], ["Ge", 0.5, 0.75, 0.1639], ["Ge", 0.75, 0.5, 0.1639], ["Ge", 0.125, 0.125, 0.1229], ["Ge", 0.375, 0.375, 0.1229], ["Ge", 0.125, 0.625, 0.1229], ["Ge", 0.375, 0.875, 0.1229], ["Ge", 0.625, 0.125, 0.1229], ["Ge", 0.875, 0.375, 0.1229], ["Ge", 0.625, 0.625, 0.1229], ["Ge", 0.875, 0.875, 0.1229], ["Ge", 0.0019, 0.9987, 0.0838], ["Ge", 0.2558, 0.2469, 0.082], ["Ge", 0.0064, 0.4946, 0.0808], ["Ge", 0.257, 0.7435, 0.0795], ["Ge", 0.5009, 0.996, 0.079], ["Ge", 0.7542, 0.2475, 0.0802], ["Ge", 0.5032, 0.4978, 0.0809], ["Ge", 0.7489, 0.7499, 0.0827], ["Ge", 0.1385, 0.3719, 0.0393], ["Ge", 0.3759, 0.1246, 0.0378], ["Ge", 0.1233, 0.8735, 0.0433], ["Ge", 0.3913, 0.6233, 0.0361], ["Ge", 0.6265, 0.3704, 0.0395], ["Ge", 0.8905, 0.1254, 0.0403], ["Ge", 0.6286, 0.8668, 0.0381], ["Ge", 0.8766, 0.6248, 0.0446], ["Ge", 0.0604, 0.2084, 1.0], ["Ge", 0.2077, 0.0247, 0.001], ["Ge", 0.9776, 0.7661, 0.0032], ["Ge", 0.2855, 0.4725, 0.9951], ["Ge", 0.4961, 0.2563, 0.995], ["Ge", 0.7845, 0.9744, 0.0028], ["Ge", 0.5423, 0.7192, 0.9903], ["Ge", 0.7446, 0.5177, 0.0019], ["O", 0.8961, 0.842, 0.8404], ["Nd", 0.2593, 0.9177, 0.4833], ["Nd", 0.8067, 0.4431, 0.4866], ["N", 0.8763, 0.866, 0.9792], ["N", 0.8961, 0.1128, 0.519], ["O", 0.0373, 0.4139, 0.8706], ["O", 0.9419, 0.973, 0.7051], ["O", 0.5129, 0.2515, 0.6576], ["O", 0.3856, 0.3824, 0.7133], ["O", 0.4658, 0.6066, 0.6843], ["O", 0.7509, 0.9773, 0.7567], ["O", 0.9763, 0.4676, 0.4468], ["Nd", 0.9172, 0.1336, 0.7441], ["N", 0.3068, 0.602, 0.8162], ["Nd", 0.5077, 0.9462, 0.5681], ["O", 0.467, 0.7795, 0.9513], ["O", 0.6787, 0.2892, 0.7859], ["Nd", 0.3359, 0.0792, 0.8242], ["O", 0.8574, 0.5213, 0.7799], ["Nd", 0.1576, 0.1041, 0.9078], ["Nd", 0.3911, 0.5428, 0.5178], ["O", 0.6149, 0.1413, 0.4276], ["N", 0.6398, 0.604, 0.9734], ["Nd", 0.9435, 0.9297, 0.5504], ["O", 0.5665, 0.1328, 0.5291], ["Nd", 0.1628, 0.0941, 0.6118], ["N", 0.968, 0.3725, 0.5199], ["Nd", 0.7713, 0.6707, 0.8302], ["Nd", 0.0225, 0.4767, 0.9335], ["Nd", 0.2606, 0.7586, 0.9376], ["O", 0.8072, 0.2504, 0.4522], ["Nd", 0.445, 0.2378, 0.4826], ["Nd", 0.6761, 0.7356, 0.5055], ["O", 0.3806, 0.358, 0.9767], ["O", 0.4033, 0.3661, 0.7926], ["Hf", 0.9663, 0.0077, 0.843], ["Nd", 0.7845, 0.3758, 0.6604], ["O", 0.1109, 0.5638, 0.6333], ["O", 0.1486, 0.9545, 0.5474], ["O", 0.7242, 0.6877, 0.6071], ["O", 0.1102, 0.381, 0.7821], ["Nd", 0.4135, 0.0426, 0.6635], ["O", 0.7845, 0.8259, 0.6735], ["O", 0.284, 0.2406, 0.8712], ["O", 0.3782, 0.077, 0.5958], ["O", 0.0521, 0.9872, 0.4596], ["O", 0.0851, 0.3146, 0.6008], ["N", 0.6358, 0.4367, 0.7066], ["Nd", 0.2298, 0.4107, 0.8379], ["O", 0.4568, 0.0796, 0.7326], ["O", 0.9518, 0.0529, 0.6035], ["N", 0.784, 0.1971, 0.6964], ["Hf", 0.1708, 0.3918, 0.6441], ["N", 0.4269, 0.0142, 0.4588], ["O", 0.592, 0.9691, 0.633], ["Nd", 0.7219, 0.061, 0.4904], ["Nd", 0.4779, 0.1964, 0.904], ["O", 0.8112, 0.6041, 0.5293], ["O", 0.7353, 0.2127, 0.6122], ["Nd", 0.2079, 0.7895, 0.8319], ["O", 0.0132, 0.7458, 0.5811], ["O", 0.724, 0.07, 0.9682], ["O", 0.1268, 0.0959, 0.7411], ["Nd", 0.0372, 0.529, 0.5612], ["O", 0.2465, 0.2536, 0.4572], ["Nd", 0.3949, 0.5459, 0.7544], ["O", 0.3715, 0.7604, 0.8753], ["Hf", 0.8327, 0.8439, 0.729], ["N", 0.8654, 0.5566, 0.6963], ["O", 0.2244, 0.5319, 0.9525], ["O", 0.4172, 0.3513, 0.5349], ["N", 0.5101, 0.9446, 0.8204], ["O", 0.3316, 0.4637, 0.6366], ["O", 0.7, 0.7233, 0.7459], ["O", 0.7211, 0.451, 0.846], ["Nd", 0.6767, 0.0796, 0.8182], ["O", 0.1187, 0.7489, 0.8898], ["O", 0.7098, 0.2689, 0.9063], ["Nd", 0.691, 0.4845, 0.9118], ["Nd", 0.1446, 0.9052, 0.722], ["Nd", 0.8961, 0.357, 0.8249], ["Hf", 0.4589, 0.622, 0.8482], ["Nd", 0.23, 0.7875, 0.5767], ["O", 0.4361, 0.8542, 0.6919], ["N", 0.8876, 0.1448, 0.8141], ["O", 0.0986, 0.1499, 0.4057], ["O", 0.6039, 0.7229, 0.8635], ["O", 0.2233, 0.6036, 0.5472], ["N", 0.1444, 0.0039, 0.8442], ["Nd", 0.2931, 0.6761, 0.6611], ["Nd", 0.5857, 0.7624, 0.6523], ["O", 0.9855, 0.7691, 0.7456], ["O", 0.8634, 0.4893, 0.6037], ["O", 0.2549, 0.7286, 0.4577], ["N", 0.39, 0.0233, 0.8884], ["O", 0.6046, 0.4519, 0.6189], ["Nd", 0.0408, 0.5514, 0.7384], ["Nd", 0.8899, 0.2521, 0.5706], ["O", 0.4871, 0.4633, 0.8715], ["O", 0.4149, 0.7788, 0.6114], ["O", 0.0368, 0.6896, 0.9627], ["O", 0.2313, 0.2183, 0.6607], ["Hf", 0.565, 0.3773, 0.8205], ["Hf", 0.5157, 0.8989, 0.8763], ["Nd", 0.55, 0.2637, 0.5845], ["O", 0.7091, 0.3748, 0.5462], ["O", 0.5564, 0.5634, 0.7996], ["Hf", 0.7405, 0.5526, 0.7364], ["O", 0.5265, 0.2143, 0.8409], ["O", 0.5673, 0.6018, 0.5423], ["O", 0.2063, 0.9294, 0.6529], ["Hf", 0.7753, 0.1085, 0.9152], ["O", 0.7635, 0.8396, 0.4524], ["O", 0.8331, 0.4559, 0.9638], ["Nd", 0.0202, 0.225, 0.477], ["Nd", 0.4862, 0.8876, 0.755], ["Nd", 0.9083, 0.6766, 0.6382], ["O", 0.2214, 0.6478, 0.7211], ["Nd", 0.9316, 0.8018, 0.9113], ["Hf", 0.7044, 0.5345, 0.5762], ["O", 0.3747, 0.8381, 0.5306], ["O", 0.8451, 0.6189, 0.8915], ["O", 0.4736, 0.4429, 0.4569], ["O", 0.2881, 0.8894, 0.7741], ["N", 0.6397, 0.6267, 0.439], ["Hf", 0.4846, 0.4302, 0.6668], ["Nd", 0.7885, 0.0442, 0.65], ["Nd", 0.2259, 0.2664, 0.7318], ["O", 0.7116, 0.9093, 0.5364], ["N", 0.6569, 0.0157, 0.8851], ["Nd", 0.5944, 0.2358, 0.7263], ["N", 0.9396, 0.0428, 0.8992], ["O", 0.0537, 0.265, 0.9521], ["O", 0.1005, 0.3919, 0.6971], ["N", 0.2092, 0.9585, 0.9547]]}, "structure_after_r2scan": {"lattice_angstrom": [[11.361, 0.0, 0.0], [0.0, 11.361, 0.0], [0.0, 0.0, 34.652]], "sites_fractional": [["Ge", 0.0315, 0.0062, 0.4106], ["Ge", 0.2249, 0.2409, 0.4106], ["Ge", 0.0262, 0.5543, 0.4097], ["Ge", 0.2047, 0.6978, 0.4115], ["Ge", 0.4936, 0.0286, 0.4169], ["Ge", 0.7334, 0.2234, 0.409], ["Ge", 0.5292, 0.5219, 0.4201], ["Ge", 0.7123, 0.7489, 0.417], ["Ge", 0.1165, 0.3892, 0.3698], ["Ge", 0.3726, 0.1358, 0.3682], ["Ge", 0.1347, 0.8649, 0.3694], ["Ge", 0.3745, 0.6164, 0.3747], ["Ge", 0.6283, 0.3826, 0.373], ["Ge", 0.871, 0.1062, 0.3703], ["Ge", 0.6067, 0.8809, 0.3712], ["Ge", 0.8669, 0.6451, 0.3705], ["Ge", 0.9954, 0.2479, 0.3308], ["Ge", 0.2526, 0.0001, 0.329], ["Ge", 0.9985, 0.7544, 0.3277], ["Ge", 0.2534, 0.4989, 0.3289], ["Ge", 0.5043, 0.2576, 0.3292], ["Ge", 0.7427, 0.9919, 0.3285], ["Ge", 0.4915, 0.7465, 0.3306], ["Ge", 0.7536, 0.5047, 0.3302], ["Ge", 0.125, 0.125, 0.2869], ["Ge", 0.375, 0.375, 0.2869], ["Ge", 0.125, 0.625, 0.2869], ["Ge", 0.375, 0.875, 0.2869], ["Ge", 0.625, 0.125, 0.2869], ["Ge", 0.875, 0.375, 0.2869], ["Ge", 0.625, 0.625, 0.2869], ["Ge", 0.875, 0.875, 0.2869], ["Ge", 0.0, 0.0, 0.2459], ["Ge", 0.25, 0.25, 0.2459], ["Ge", 0.0, 0.5, 0.2459], ["Ge", 0.25, 0.75, 0.2459], ["Ge", 0.5, 0.0, 0.2459], ["Ge", 0.75, 0.25, 0.2459], ["Ge", 0.5, 0.5, 0.2459], ["Ge", 0.75, 0.75, 0.2459], ["Ge", 0.125, 0.375, 0.2049], ["Ge", 0.375, 0.125, 0.2049], ["Ge", 0.125, 0.875, 0.2049], ["Ge", 0.375, 0.625, 0.2049], ["Ge", 0.625, 0.375, 0.2049], ["Ge", 0.875, 0.125, 0.2049], ["Ge", 0.625, 0.875, 0.2049], ["Ge", 0.875, 0.625, 0.2049], ["Ge", 0.0, 0.25, 0.1639], ["Ge", 0.25, 0.0, 0.1639], ["Ge", 0.0, 0.75, 0.1639], ["Ge", 0.25, 0.5, 0.1639], ["Ge", 0.5, 0.25, 0.1639], ["Ge", 0.75, 0.0, 0.1639], ["Ge", 0.5, 0.75, 0.1639], ["Ge", 0.75, 0.5, 0.1639], ["Ge", 0.125, 0.125, 0.1229], ["Ge", 0.375, 0.375, 0.1229], ["Ge", 0.125, 0.625, 0.1229], ["Ge", 0.375, 0.875, 0.1229], ["Ge", 0.625, 0.125, 0.1229], ["Ge", 0.875, 0.375, 0.1229], ["Ge", 0.625, 0.625, 0.1229], ["Ge", 0.875, 0.875, 0.1229], ["Ge", 0.0067, 0.996, 0.0814], ["Ge", 0.2556, 0.247, 0.0817], ["Ge", 0.0062, 0.4934, 0.0809], ["Ge", 0.2565, 0.7459, 0.0791], ["Ge", 0.503, 0.9941, 0.0794], ["Ge", 0.7583, 0.2441, 0.08], ["Ge", 0.5057, 0.4944, 0.081], ["Ge", 0.7489, 0.7491, 0.0823], ["Ge", 0.1363, 0.3692, 0.0383], ["Ge", 0.3791, 0.1236, 0.0383], ["Ge", 0.1315, 0.8756, 0.0377], ["Ge", 0.3895, 0.6203, 0.0375], ["Ge", 0.6384, 0.3748, 0.0393], ["Ge", 0.8926, 0.1221, 0.0381], ["Ge", 0.627, 0.8639, 0.0374], ["Ge", 0.879, 0.6251, 0.0439], ["Ge", 0.0635, 0.2063, 0.9971], ["Ge", 0.2282, 0.0332, 0.995], ["Ge", 0.9773, 0.764, 0.0005], ["Ge", 0.2823, 0.4739, 0.9958], ["Ge", 0.4963, 0.2628, 0.9978], ["Ge", 0.7845, 0.9695, 0.0018], ["Ge", 0.534, 0.7125, 0.9911], ["Ge", 0.7466, 0.522, 0.9995], ["O", 0.8728, 0.8419, 0.8401], ["Nd", 0.2502, 0.9196, 0.4864], ["Nd", 0.8011, 0.4386, 0.4892], ["N", 0.8744, 0.8624, 0.9769], ["N", 0.8827, 0.1048, 0.5215], ["O", 0.0312, 0.4186, 0.8704], ["O", 0.9205, 0.9868, 0.7068], ["O", 0.4957, 0.2517, 0.6584], ["O", 0.3767, 0.3804, 0.7149], ["O", 0.4601, 0.6113, 0.6852], ["O", 0.7353, 0.9804, 0.7606], ["O", 0.958, 0.5151, 0.4517], ["Nd", 0.8833, 0.1374, 0.7472], ["N", 0.3002, 0.6119, 0.8174], ["Nd", 0.49, 0.9456, 0.5702], ["O", 0.4485, 0.7727, 0.9545], ["O", 0.658, 0.2845, 0.7848], ["Nd", 0.2889, 0.0945, 0.8142], ["O", 0.8465, 0.5282, 0.7803], ["Nd", 0.1428, 0.1119, 0.9019], ["Nd", 0.3825, 0.5306, 0.5203], ["O", 0.6128, 0.1392, 0.4323], ["N", 0.6374, 0.6052, 0.9722], ["Nd", 0.9462, 0.9372, 0.5572], ["O", 0.5538, 0.1254, 0.5312], ["Nd", 0.161, 0.1112, 0.6139], ["N", 0.9609, 0.3664, 0.5187], ["Nd", 0.755, 0.671, 0.8284], ["Nd", 0.0213, 0.4743, 0.9329], ["Nd", 0.2471, 0.7496, 0.9364], ["O", 0.81, 0.2553, 0.4523], ["Nd", 0.4442, 0.237, 0.4856], ["Nd", 0.6727, 0.7277, 0.5091], ["O", 0.3865, 0.3646, 0.9789], ["O", 0.3898, 0.3741, 0.7944], ["Hf", 0.9419, 0.0089, 0.8427], ["Nd", 0.7651, 0.3783, 0.6615], ["O", 0.0994, 0.5917, 0.6356], ["O", 0.1427, 0.9544, 0.5491], ["O", 0.6993, 0.6788, 0.6095], ["O", 0.0922, 0.3973, 0.7819], ["Nd", 0.4061, 0.0429, 0.6648], ["O", 0.7687, 0.8313, 0.6739], ["O", 0.2669, 0.2372, 0.8658], ["O", 0.37, 0.0898, 0.5986], ["O", 0.0534, 0.9834, 0.46], ["O", 0.0665, 0.3412, 0.5982], ["N", 0.6205, 0.4416, 0.7067], ["Nd", 0.2174, 0.4194, 0.8338], ["O", 0.4363, 0.0859, 0.7358], ["O", 0.9506, 0.0656, 0.6075], ["N", 0.7621, 0.2016, 0.6984], ["Hf", 0.1484, 0.4157, 0.6427], ["N", 0.4158, 0.0204, 0.4603], ["O", 0.5802, 0.9712, 0.6339], ["Nd", 0.7086, 0.0464, 0.4951], ["Nd", 0.4663, 0.2014, 0.9009], ["O", 0.805, 0.5977, 0.5321], ["O", 0.7277, 0.2138, 0.6137], ["Nd", 0.215, 0.8028, 0.8335], ["O", 0.9963, 0.7458, 0.5802], ["O", 0.7168, 0.0624, 0.9676], ["O", 0.106, 0.1196, 0.7479], ["Nd", 0.0183, 0.5306, 0.5596], ["O", 0.2471, 0.2471, 0.4607], ["Nd", 0.3888, 0.5468, 0.754], ["O", 0.3611, 0.755, 0.88], ["Hf", 0.8186, 0.8488, 0.7292], ["N", 0.8505, 0.5616, 0.6958], ["O", 0.2207, 0.5318, 0.9528], ["O", 0.4114, 0.3452, 0.5382], ["N", 0.45, 0.9632, 0.8271], ["O", 0.314, 0.4807, 0.6397], ["O", 0.6954, 0.7267, 0.7498], ["O", 0.7177, 0.4458, 0.8459], ["Nd", 0.6529, 0.0909, 0.8178], ["O", 0.1095, 0.7631, 0.888], ["O", 0.6784, 0.2704, 0.9125], ["Nd", 0.6859, 0.4804, 0.9107], ["Nd", 0.1209, 0.9353, 0.723], ["Nd", 0.8947, 0.3659, 0.8232], ["Hf", 0.4507, 0.6246, 0.849], ["Nd", 0.2184, 0.7748, 0.5754], ["O", 0.424, 0.8552, 0.6954], ["N", 0.8581, 0.1527, 0.8187], ["O", 0.0925, 0.1545, 0.4093], ["O", 0.5846, 0.747, 0.8575], ["O", 0.2103, 0.5954, 0.5468], ["N", 0.1213, 0.0147, 0.8414], ["Nd", 0.2845, 0.6814, 0.6659], ["Nd", 0.5723, 0.7699, 0.6537], ["O", 0.9768, 0.7779, 0.741], ["O", 0.8508, 0.488, 0.6049], ["O", 0.2458, 0.7398, 0.458], ["N", 0.345, 0.0144, 0.8992], ["O", 0.5888, 0.4426, 0.619], ["Nd", 0.0264, 0.5643, 0.7377], ["Nd", 0.8791, 0.2543, 0.5716], ["O", 0.4877, 0.4698, 0.8737], ["O", 0.3889, 0.7909, 0.6147], ["O", 0.035, 0.688, 0.9594], ["O", 0.2076, 0.2459, 0.6599], ["Hf", 0.5573, 0.3832, 0.8199], ["Hf", 0.4915, 0.9001, 0.8784], ["Nd", 0.5396, 0.2537, 0.5878], ["O", 0.7013, 0.3687, 0.5466], ["O", 0.5507, 0.5662, 0.8011], ["Hf", 0.7292, 0.5564, 0.736], ["O", 0.5145, 0.2243, 0.8414], ["O", 0.5559, 0.5974, 0.5421], ["O", 0.2019, 0.9756, 0.6615], ["Hf", 0.7536, 0.1095, 0.9149], ["O", 0.7458, 0.845, 0.4561], ["O", 0.8336, 0.4594, 0.9612], ["Nd", 0.0018, 0.2075, 0.4797], ["Nd", 0.4558, 0.9012, 0.7572], ["Nd", 0.8872, 0.6739, 0.6375], ["O", 0.2201, 0.6327, 0.7255], ["Nd", 0.9211, 0.7976, 0.9079], ["Hf", 0.6895, 0.5271, 0.5774], ["O", 0.3627, 0.8355, 0.5323], ["O", 0.8259, 0.6249, 0.8899], ["O", 0.4695, 0.4403, 0.4596], ["O", 0.2607, 0.9066, 0.7728], ["N", 0.6327, 0.6287, 0.4414], ["Hf", 0.4689, 0.4344, 0.6668], ["Nd", 0.7782, 0.052, 0.6518], ["Nd", 0.1972, 0.2864, 0.7266], ["O", 0.6831, 0.9012, 0.5395], ["N", 0.6223, 0.029, 0.8864], ["Nd", 0.571, 0.2451, 0.7256], ["N", 0.9178, 0.036, 0.8994], ["O", 0.0555, 0.2685, 0.9499], ["O", 0.0741, 0.4105, 0.6952], ["N", 0.2435, 0.9747, 0.9445]]}, "definitions": "The barrier for holes is the channel's valence edge less the insulator's, and that for electrons is the insulator's conduction edge less the channel's. By our own rule, the glass's valence edge passes over one filled level for every 20 anions, which in oxides usually puts it 0.2 to 0.7 eV under the highest, and with nitrogen can put it further. Its conduction edge passes over up to as many empty levels that are spread over fewer than ten atoms.", "notes_on_the_results": {"why_null": "Most of this design's stacks have no gap, so charge can cross their interfaces and pin the line-up. The mean barriers are left null, as are those of each stack with no gap."}, "run_times": ["r²SCAN and HSE06 on the channel's crystal in our DFT code (8 atoms): 44 s on 16 vCPUs (Intel Xeon).", "melt, quench and vibrations of the glass with PET-MAD, 6 runs (98 atoms): 1,474 to 2,121 s each on 4 vCPUs (AMD EPYC).", "r²SCAN relaxation of the glass in our DFT code, 6 runs (98 atoms): 288 to 1,120 s each on 16 vCPUs (AMD EPYC, Intel Xeon).", "levels of the glass in our DFT code, once with HSE06 and twice with dielectric-dependent PBE0, 6 runs (98 atoms): 275 to 828 s each on 16 vCPUs (AMD EPYC, Intel Xeon).", "melt and quench of the insulator on the channel with PET-MAD, 10 runs (223 atoms): 652 to 1,247 s each on 16 vCPUs (AMD EPYC, Intel Xeon).", "r²SCAN relaxation of the stack in our DFT code, 10 runs (223 atoms): 467 to 997 s each on 16 vCPUs (AMD EPYC, Intel Xeon)."]}